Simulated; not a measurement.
{"fragment": "CH2NH", "formula": "CH3N", "face": "D0₂₃-ZrAl₃(110)", "about": "Part of a network of reactions for the thermal atomic layer deposition of ZrAl3 on itself. The slab was cut from the crystal at rev-vdW-DF2's lattice (a = 4.007, c = 17.296 Å), and is 8.6 Å thick, with its lowest 57% of atoms held and Al outermost. In rev-vdW-DF2 it had the lowest surface energy of 26 endings of 5 low-index faces that aren't polar, each in its smallest cell, at chemical potentials midway between those of the film's equilibria with its two neighbouring solids. In rev-vdW-DF2's tests of this slab with Cl, CO and an adatom, a finer k-mesh than the energies' moved an energy of adsorption by up to 0.03 eV (1.9%), a wider cell (where the site was the same) by 0.01 eV (0.7%), and more held layers by 0.05 eV (3.6%), where the percentages are of those energies' mean size. The film is taken to be this form of the crystal, though it may grow in another, or be amorphous.", "method": "Plane-wave PAW DFT. rev-vdW-DF2 made the structures and vibrations, from starts that learned potentials proposed, and r²SCAN+rVV10, optB88-vdW and RPBE are single points on those structures. optB88-vdW is close kin to rev-vdW-DF2, so their agreement shows little, and RPBE has no dispersion, so it binds large fragments too weakly. A star marks what is adsorbed. Each fragment is alone in its cell on a clean face, where a film that grows is crowded and rough. Energies are electronic, with no zero-point energy unless they say so. The slab is Al66Zr18, with its lowest 48 atoms held, in a cell of 1.47 nm² by 25 Å, with a dipole correction. Its k-mesh is 2×2 shifted for structures and 3×3 shifted for energies, which are extrapolated from a Gaussian smearing of 0.2 eV. Each energy had a search for lower electronic states. rev-vdW-DF2's also tested for a magnet, and the other methods have spin only where it found one. Free molecules and solids were relaxed in rev-vdW-DF2 too, in cells and meshes of their own, and each method has one cutoff for them and the slab. Atoms count as bonded within 1.22 times the sum of their covalent radii plus 0.1 Å, and hollows of different stacking aren't told apart. Wavenumbers are with the slab held still, so by the reduced mass the stretch of a bond to one of its atoms is too low, by up to about half where that atom is much the lighter.", "search": "The learned potential PET-MAD relaxed 40 starts, which were made by docking it at random sites. It then tried 16 changes to the lowest. Another learned potential relaxed 96 more starts. DFT relaxed 5 of the proposed structures.", "known_errors": ["Against 9 binding energies of H, O and small molecules on Ru, Rh and Ir, derived from measurements, the mean absolute error was 0.33 eV (29% of the mean size) in rev-vdW-DF2, 0.49 (43%) in r²SCAN+rVV10, 0.33 (29%) in optB88-vdW and 0.29 (25%) in RPBE. In rev-vdW-DF2, all of them were too strong. RPBE's error is mostly that of NH₃ and two alkanes, which it binds too weakly or not at all. In rev-vdW-DF2, 7 differences between them of over 0.2 eV (0.61 on average) were 25% off, and 100% had the right sign. So rev-vdW-DF2 missed our pass mark (0.2 eV and 25%, with differences under 50% off and 85% right in sign). Trends between faces are barely tested. No measured case had a halogen, a precursor or a large ligand, or was on Mo or a compound.", "A random 75 early fragments were searched again, about three times as hard and from another seed. In rev-vdW-DF2 that found a state over 0.1 eV lower (3% of a mean formation energy) in 6 of them, by at most 0.8 eV. The larger ones among them had had about 50 to 65 starts on PET-MAD, where later ones have 112."], "adsorption_energy_eV": {"reaction": "CH2NH(g) → CH2NH*", "rev-vdW-DF2": -1.8, "r²SCAN+rVV10": -1.92, "optB88-vdW": -1.84, "RPBE": -1.08, "range": "0.84 eV, 51% of their mean size (0.12 eV without RPBE)", "signs": "agree"}, "formation_energy_eV": {"reaction": "CH4(g) + NH3(g) → CH2NH* + 2 H2(g)", "rev-vdW-DF2": 0.6, "r²SCAN+rVV10": 0.77, "optB88-vdW": 0.51, "RPBE": 1.38, "range": "0.87 eV, 107% of their mean size (0.26 eV without RPBE)", "signs": "agree"}, "desorption": {"about": "Whole, by detailed balance with an ideal gas, assuming that every collision sticks with no barrier, on 15 sites a nm². It may react sooner. The adsorbate's atoms vibrate harmonically on a rigid slab, with imaginary modes and those under 50 cm⁻¹ raised to that, which understates the entropy of what is loosely bound.", "°C": [200, 300, 400], "rev-vdW-DF2_zero_point_change_on_adsorbing_eV": 0.06, "free_energy_of_adsorption_at_10_Pa_eV": {"rev-vdW-DF2": [-0.47, -0.19, 0.07], "r²SCAN+rVV10": [-0.58, -0.31, -0.04], "optB88-vdW": [-0.5, -0.22, 0.04], "RPBE": [0.26, 0.53, 0.8]}, "log10_rate_constant_per_s": {"rev-vdW-DF2": [-0.8, 2.4, 4.7], "r²SCAN+rVV10": [-2.0, 1.4, 3.8], "optB88-vdW": [-1.1, 2.2, 4.4], "RPBE": [6.9, 8.8, 10.1], "range": [8.9, 7.4, 6.3], "range_without_RPBE": [1.2, 1.0, 0.9]}}, "in_rev-vdW-DF2": {"bonded": "C to 1 Al; N to 1 Al and 1 Zr", "bonds_to_the_slab_Å": {"C1–Al(s)": [2.01], "N4–Al(s)": [1.89], "N4–Zr(s)": [2.46]}, "own_bonds_Å": {"C1–H2": 1.1, "C1–H3": 1.1, "C1–N4": 1.49, "N4–H5": 1.03}, "bader_charge_e": -1.48, "bader_charges_e": {"C1": -0.33, "H2": -0.01, "H3": -0.01, "N4": -1.45, "H5": 0.33}, "work_function_eV": {"clean": 4.21, "with_it": 4.13}, "d_band_centre_of_the_bonded_atoms_when_clean_eV": 1.24, "largest_move_of_a_slab_atom_Å": 0.29, "wavenumbers_cm-1": "153 242 282 465 506 634 714 945 1052 1136 1240 1414 2895 2942 3312", "poses_and_their_eV_above_it_on_the_structures_mesh": [["C to 1 Al; N to 1 Al and 1 Zr", 0.0], ["C to 1 Al; N to 1 Al and 1 Zr", 0.11], ["C to 1 Al; N to 2 Al", 0.16], ["C to 1 Al; N to 1 Al", 0.21], ["C to 1 Zr; N to 2 Al", 0.44]], "structure_Å": "C1 0.00 0.00 1.67; H2 -1.04 0.18 1.98; H3 0.60 -0.22 2.57; N4 0.52 1.17 0.91; H5 0.39 2.05 1.42; Al(s) 0.07 -1.31 0.15; Zr(s) -0.38 1.40 -1.36; Al(s) 2.19 0.96 0.05"}, "run_times": ["a search for a fragment's poses with the learned potential PET-MAD (89 atoms): 196 s on 16 vCPUs (AMD EPYC).", "relaxations with a learned potential, and not DFT (89 atoms): 20 s on one shared H100.", "rev-vdW-DF2 relaxation of a slab, 6 runs (84 to 89 atoms): 34 to 161 s each on 16 vCPUs (AMD EPYC, Intel Xeon).", "rev-vdW-DF2 single point on a slab, with a search for lower electronic states, 3 runs (84 to 89 atoms): 63 to 471 s each on 16 vCPUs (AMD EPYC, Intel Xeon).", "r²SCAN+rVV10 single point on a slab, with a search for lower electronic states, 2 runs (84 to 89 atoms): 99 to 166 s each on 16 vCPUs (AMD EPYC).", "optB88-vdW single point on a slab, with a search for lower electronic states, 2 runs (84 to 89 atoms): 38 to 56 s each on 16 vCPUs (AMD EPYC).", "RPBE single point on a slab, with a search for lower electronic states, 2 runs (84 to 89 atoms): 28 to 31 s each on 16 vCPUs (AMD EPYC).", "rev-vdW-DF2 force constants of an adsorbate by finite differences in the DFT code (89 atoms): 541 s on 16 vCPUs (Intel Xeon)."]}